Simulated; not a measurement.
{"formula": "RbK5Te3", "space_group": "C2/c", "property": "electric field gradients and quadrupole couplings", "method": {"name": "r²SCAN+rVV10", "program": "dft", "known_error": "In our tests on 74 crystals, 83 quadrupole couplings of various elements lay typically 10% from the measured ones, and within 25% four times in five, though small ones can be far off."}, "notes": ["The gradients are for atoms at rest. Vzz is the tensor's principal value of largest size. A coupling is the size of eQVzz/h, for the isotope's tabulated quadrupole moment Q (Stone, IAEA, INDC(NDS)-0833, 2021). A site's number counts its element's sites in the structure's order.", "Spin–orbit coupling is left out, which can move the gradients at and beside Te. In our tests it moved some heavy elements' by next to nothing, and Bi's in Bi₂Se₃ by over half.", "The remaining notes are on the crystal's structure and ground state.", "The gap in r²SCAN+rVV10 is typically 20 to 30% too narrow, by our tests.", "With spin–orbit coupling a gap in r²SCAN+rVV10 is usually too narrow, so it needn't be nearer the real one than the gap without."], "caution": "Some of these results are doubtful; see the notes after them.", "values": {"sites": {"Rb": {"Vzz_1e21_V_per_m2": -0.103, "asymmetry": 0.88, "isotope": "87Rb", "quadrupole_coupling_size_MHz": 0.332, "highest_NQR_line_MHz": 0.186}, "K1": {"Vzz_1e21_V_per_m2": 0.24, "asymmetry": 0.56, "Vzz_axis": "along b", "isotope": "39K", "quadrupole_coupling_size_MHz": 0.349, "highest_NQR_line_MHz": 0.183}, "K2": {"Vzz_1e21_V_per_m2": -0.107, "asymmetry": 0.76, "Vzz_axis": "at 42° to its shortest bond (to Te)", "isotope": "39K", "quadrupole_coupling_size_MHz": 0.156, "highest_NQR_line_MHz": 0.085}, "K3": {"Vzz_1e21_V_per_m2": -0.075, "asymmetry": 0.06, "Vzz_axis": "at 28° to its shortest bond (to Te)", "isotope": "39K", "quadrupole_coupling_size_MHz": 0.109, "highest_NQR_line_MHz": 0.055}, "Te1": {"Vzz_1e21_V_per_m2": -3.57, "asymmetry": 0.12}, "Te2": {"Vzz_1e21_V_per_m2": -2.35, "asymmetry": 0.35}}}, "structure": {"cell": {"a": 18.308, "b": 8.184, "c": 11.568, "beta": 108.41}, "sites": [["Rb", "4e", 0, 0.2566, 0.25], ["K", "4e", 0, 0.7536, 0.25], ["K", "8f", 0.1672, 0.2481, 0.5825], ["K", "8f", 0.1661, 0.2527, 0.0841], ["Te", "4a", 0, 0, 0], ["Te", "8f", 0.1695, 0.4928, 0.8346]], "relaxed_in": "r²SCAN+rVV10", "starting_structure": "a calculated one from the Alexandria database"}, "ground_state": {"method": "r²SCAN+rVV10", "program": "dft", "energy_above_hull_meV_per_atom": 13, "magnetic_order": "none"}, "notes_on_the_results": {"notes": ["Where the asymmetry is near 1, Vzz's sign and axis say little."]}, "run_times": {"this_property": ["r²SCAN+rVV10 single point with electric field gradients (18 atoms, 50 k-points): 26 s on 16 vCPUs (Intel Xeon)."]}}